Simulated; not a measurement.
{"formula": "SrIn(BO3)2", "space_group": "R-3", "property": "magnetic ground state among collinear orders", "method": {"name": "r²SCAN", "program": "dft", "known_error": "On oxides and halides that come out as metals without a U in our tests, it told rightly whether a magnet has a net moment or is an antiferromagnet in 25 of 44, and gave moments to 32 of 38 that have no magnetic order. Its competing phases and elements may have used any of our builds. Put on one zero, their energies agreed within 0.13 meV per atom in nine of ten, but about one magnetic run in fifty ended in another state."}, "notes": ["The moments are spins alone, and a site's is that within a sphere whose radius is about 0.4 of its atom's shortest bond.", "r²SCAN can give a metal moments that are too large, or that the real one lacks, and can choose the wrong order."], "caution": "Some of these results are doubtful; see the notes after them.", "values": {"magnetic_order": "ferromagnetic", "kind_of_order_is_decided_in_this_method": false, "net_moment_μB_per_formula_unit": 1.0, "magnetisation_T": 0.093, "site_moments_μB": {"O": 0.11}, "spin_polarisation_at_fermi_level_percent": -100, "whole_band_gap_of_the_insulating_spin_eV": 5.04, "list_of_orders": [{"order": "parallel spins", "energy_meV_per_magnetic_atom": 0}, {"order": "no moments", "energy_meV_per_magnetic_atom": 19.8}]}, "structure": {"cell": {"a": 5.009, "c": 17.289}, "sites": [["Sr", "3a", 0, 0, 0], ["In", "3b", 0, 0, 0.5], ["B", "6c", 0, 0, 0.2384], ["O", "18f", 0.0334, 0.288, 0.2409]], "relaxed_in": "r²SCAN", "starting_structure": "a calculated one from the Alexandria database"}, "ground_state": {"method": "r²SCAN", "program": "dft", "energy_above_hull_meV_per_atom": 105}, "notes_on_the_results": {"notes": ["By their coarse meshes of k-points, the list's energies can be several meV off.", "The polarisation is averaged over about 0.1 eV, and is negative since it favours the minority spin.", "The magnetic order is undecided, since a rougher run with opposed spins, which are slight within the atomic spheres, ended near or below parallel spins and wasn't followed up. The values are for the lowest of the other states.", "No state is clearly lower than this one, of those found from seven collinear starts. The list's distances and energies, per O, are from rougher runs with fewer k-points, on the structure relaxed from parallel spins. With the full k-points, and relaxed only where that promised a gain, the best other state lies 19.9 meV per O higher. One rougher run, whose opposed spins are slight within the atomic spheres, ended 0.7 meV per O above parallel spins, and isn't counted among the other states. So parallel spins may lead by less or not at all.", "It is a half-metal, with its gap in the majority spin. The crystal's carriers and moments are those of holes in its anions' p bands. A functional without exact exchange spreads such holes too far, and so can a hybrid on the same symmetric structure. A real crystal would probably trap them, on single anions or in bonds between two, and not be a magnetic metal."]}}